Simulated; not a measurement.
{"formula": "Ag3ThI2Br6", "space_group": "C2/m", "property": "electric field gradients and quadrupole couplings", "method": {"name": "r²SCAN+rVV10", "program": "dft", "known_error": "In our tests on 74 crystals, 83 quadrupole couplings of various elements lay typically 10% from the measured ones, and within 25% four times in five, though small ones can be far off."}, "notes": ["The gradients are for atoms at rest. Vzz is the tensor's principal value of largest size. A coupling is the size of eQVzz/h, for the isotope's tabulated quadrupole moment Q (Stone, IAEA, INDC(NDS)-0833, 2021). A site's number counts its element's sites in the structure's order.", "Spin–orbit coupling is left out, which can move the gradients at and beside Th and I. In our tests it moved some heavy elements' by next to nothing, and Bi's in Bi₂Se₃ by over half.", "We haven't compared a gradient at Th with measurement, so the known error doesn't cover it."], "caution": "Some of these results are doubtful; see the notes after them.", "structure": {"cell": {"a": 14.072, "b": 8.157, "c": 6.54, "beta": 93.53}, "sites": [["Ag", "2a", 0, 0, 0], ["Ag", "4f", 0.25, 0.25, 0.5], ["Th", "2d", 0, 0.5, 0.5], ["I", "4i", 0.1712, 0, 0.2439], ["Br", "4i", 0.344, 0, 0.7578], ["Br", "8j", 0.0864, 0.2488, 0.7525]], "relaxed_in": "r²SCAN+rVV10", "starting_structure": "a calculated one from the Alexandria database"}, "values": {"sites": {"Ag1": {"Vzz_1e21_V_per_m2": 2.33, "asymmetry": 0.91}, "Ag2": {"Vzz_1e21_V_per_m2": -2.41, "asymmetry": 0.88}, "Th": {"Vzz_1e21_V_per_m2": 9.39, "asymmetry": 0.26, "isotope": "229Th", "quadrupole_coupling_size_MHz": 706, "highest_NQR_line_MHz": 209}, "I": {"Vzz_1e21_V_per_m2": -47.3, "asymmetry": 0.57, "isotope": "127I", "quadrupole_coupling_size_MHz": 786, "highest_NQR_line_MHz": 224}, "Br1": {"Vzz_1e21_V_per_m2": 1.78, "asymmetry": 0.54, "Vzz_axis": "along b", "isotope": "79Br", "quadrupole_coupling_size_MHz": 13.3, "highest_NQR_line_MHz": 6.96}, "Br2": {"Vzz_1e21_V_per_m2": 15.2, "asymmetry": 0.97, "Vzz_axis": "at 56° to its shortest bond (to Th)", "isotope": "79Br", "quadrupole_coupling_size_MHz": 113, "highest_NQR_line_MHz": 64.8}}}, "ground_state": {"method": "r²SCAN+rVV10", "program": "dft", "energy_above_hull_meV_per_atom": 58, "magnetic_order": "none"}, "notes_on_the_results": {"notes": ["By Löwdin's projections, Br1's p orbital along the axis of Vzz holds 1.80 electrons, and the two across it 1.78 each on average; Br2's p orbital along the axis of Vzz holds 1.74 electrons, and the two across it 1.82 each on average. These counts move charge from anions to cations, so they compare only between sites with like neighbours, and to about 0.03 electron. In our tests an imbalance of under 0.2 electron followed the gradient poorly.", "At Ag1, Ag2, Th and I, a coarser mesh of k-points may change the gradient by up to a quarter, or by 0.04 × 10²¹ V/m² where it is small.", "Where the asymmetry is near 1, Vzz's sign and axis say little.", "The remaining notes are on the crystal's structure and ground state.", "The ground state's Fermi level lies about 0.2 eV below a gap of about 2.5 eV, with 1 hole between them for every 12 atoms.", "By the formula's charges, there are holes on its Ag or its anions, which r²SCAN+rVV10 may spread too far. So the real crystal may have moments or a gap, as most other salts with such holes do in our calculations."]}, "run_times": {"this_property": ["r²SCAN+rVV10 single point with electric field gradients, 2 runs (12 atoms): 35 s (240 k-points) and 62 s (576 k-points) on 16 vCPUs (Intel Xeon).", "r²SCAN+rVV10 single point (12 atoms, 240 k-points): 60 s on 16 vCPUs (Intel Xeon).", "Together these used 42 vCPU-minutes."]}}